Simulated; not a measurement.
{"series": "an adatom's exchange into the top layer, as the top layers change (dopant: Sn; crystal: Si; face: (001)-2×1; cover: none)", "what_changes": "the top layers", "about": "These values are gathered from the members' own records, and the series may have further members that aren't given here. A pair of members is compared in the methods that have both. The methods disagree on it if two put it in opposite orders, each by more than any stated margin, and it's otherwise too close to tell if one is within that margin. Signs are counted likewise. A percentage is null where the mean size is within the margin. Agreement between methods doesn't show that they're right.", "quantities": [{"quantity": "the barrier from the lowest earlier minimum on the surface to the saddle, in eV", "methods_and_checks": ["Plane-wave PAW DFT on slabs in the DFT code, with no zero-point terms. A learned potential proposed the structures, r²SCAN+rVV10 converged them, and any other method is a single point on those. This sort of step hasn't been checked against measurements. Where 17 of our saddles' energies from the gas were set against experiments, mostly for small molecules on silicon and metals, r²SCAN+rVV10 was off by 0.38 eV on average (70% of their mean size), and too low in 16. On the same structures the error was 0.30 eV (55%) in rev-vdW-DF2, 0.28 eV (51%) in RPBE. RPBE has no dispersion term, so can put a state that dispersion binds, as it does a large adsorbed molecule, far too high. The methods' agreement is therefore also counted without it."], "members": [{"member": "the crystal's own", "note": "Its own record lists a doubt. In one of its states a bare dimer is flat, and the methods disagree on what that costs. ", "r²SCAN+rVV10": 1.2, "HSE06-D3(BJ)": 1.36, "rev-vdW-DF2": 1.21, "RPBE": 1.21}, {"member": "with its top layer of As", "note": "Its own record lists a doubt. ", "r²SCAN+rVV10": 1.52, "HSE06-D3(BJ)": 1.66, "rev-vdW-DF2": 1.46, "RPBE": 1.53}, {"member": "with its top layer of Ge", "note": "Its own record lists a doubt. The program warned of one of its states in rev-vdW-DF2 and RPBE.", "r²SCAN+rVV10": 1.04, "HSE06-D3(BJ)": 1.14, "rev-vdW-DF2": 0.98, "RPBE": 0.96}, {"member": "with its top layer of Sb", "note": "Its own record lists a doubt. ", "r²SCAN+rVV10": 1.08, "HSE06-D3(BJ)": 1.2, "rev-vdW-DF2": 0.99, "RPBE": 0.99}], "agreement": {"margin": 0.03, "all methods but RPBE": {"on_each_member's_sign": {"agree": 4, "disagree": 0}, "on_each_pair's_order": {"agree": 5, "disagree": 0, "too_close_to_tell": 1}}, "all methods": {"on_each_member's_sign": {"agree": 4, "disagree": 0}, "on_each_pair's_order": {"agree": 5, "disagree": 0, "too_close_to_tell": 1}}, "HSE06-D3(BJ) against r²SCAN+rVV10": {"on_each_member's_sign": {"agree": 4, "disagree": 0}, "on_each_pair's_order": {"agree": 6, "disagree": 0}, "mean_difference": 0.13, "mean_absolute_difference_as_percent_of_the_mean_size": 10.7, "mean_absolute_difference_in_changes_between_members_as_percent_of_their_mean_size": 12.8}, "rev-vdW-DF2 against r²SCAN+rVV10": {"on_each_member's_sign": {"agree": 4, "disagree": 0}, "on_each_pair's_order": {"agree": 5, "disagree": 0, "too_close_to_tell": 1}, "mean_difference": -0.05, "mean_absolute_difference_as_percent_of_the_mean_size": 4.5, "mean_absolute_difference_in_changes_between_members_as_percent_of_their_mean_size": 19.2}, "RPBE against r²SCAN+rVV10": {"on_each_member's_sign": {"agree": 4, "disagree": 0}, "on_each_pair's_order": {"agree": 5, "disagree": 0, "too_close_to_tell": 1}, "mean_difference": -0.0375, "mean_absolute_difference_as_percent_of_the_mean_size": 3.9, "mean_absolute_difference_in_changes_between_members_as_percent_of_their_mean_size": 25.0}}}, {"quantity": "the largest rise on the whole way from the reactants to the products, any desorption included, in eV", "methods_and_checks": ["Plane-wave PAW DFT on slabs in the DFT code, with no zero-point terms. A learned potential proposed the structures, r²SCAN+rVV10 converged them, and any other method is a single point on those. This sort of step hasn't been checked against measurements. Where 17 of our saddles' energies from the gas were set against experiments, mostly for small molecules on silicon and metals, r²SCAN+rVV10 was off by 0.38 eV on average (70% of their mean size), and too low in 16. On the same structures the error was 0.30 eV (55%) in rev-vdW-DF2, 0.28 eV (51%) in RPBE. RPBE has no dispersion term, so can put a state that dispersion binds, as it does a large adsorbed molecule, far too high. The methods' agreement is therefore also counted without it."], "members": [{"member": "the crystal's own", "note": "Its own record lists a doubt. In one of its states a bare dimer is flat, and the methods disagree on what that costs. ", "r²SCAN+rVV10": 1.24, "HSE06-D3(BJ)": 1.37, "rev-vdW-DF2": 1.21, "RPBE": 1.21}, {"member": "with its top layer of As", "note": "Its own record lists a doubt. ", "r²SCAN+rVV10": 1.52, "HSE06-D3(BJ)": 1.66, "rev-vdW-DF2": 1.55, "RPBE": 1.53}, {"member": "with its top layer of Ge", "note": "Its own record lists a doubt. The program warned of one of its states in rev-vdW-DF2 and RPBE.", "r²SCAN+rVV10": 1.04, "HSE06-D3(BJ)": 1.14, "rev-vdW-DF2": 0.98, "RPBE": 0.96}, {"member": "with its top layer of Sb", "note": "Its own record lists a doubt. ", "r²SCAN+rVV10": 1.08, "HSE06-D3(BJ)": 1.2, "rev-vdW-DF2": 0.99, "RPBE": 0.99}], "agreement": {"margin": 0.03, "all methods but RPBE": {"on_each_member's_sign": {"agree": 4, "disagree": 0}, "on_each_pair's_order": {"agree": 5, "disagree": 0, "too_close_to_tell": 1}}, "all methods": {"on_each_member's_sign": {"agree": 4, "disagree": 0}, "on_each_pair's_order": {"agree": 5, "disagree": 0, "too_close_to_tell": 1}}, "HSE06-D3(BJ) against r²SCAN+rVV10": {"on_each_member's_sign": {"agree": 4, "disagree": 0}, "on_each_pair's_order": {"agree": 6, "disagree": 0}, "mean_difference": 0.122, "mean_absolute_difference_as_percent_of_the_mean_size": 10.0, "mean_absolute_difference_in_changes_between_members_as_percent_of_their_mean_size": 8.1}, "rev-vdW-DF2 against r²SCAN+rVV10": {"on_each_member's_sign": {"agree": 4, "disagree": 0}, "on_each_pair's_order": {"agree": 5, "disagree": 0, "too_close_to_tell": 1}, "mean_difference": -0.0375, "mean_absolute_difference_as_percent_of_the_mean_size": 4.3, "mean_absolute_difference_in_changes_between_members_as_percent_of_their_mean_size": 24.4}, "RPBE against r²SCAN+rVV10": {"on_each_member's_sign": {"agree": 4, "disagree": 0}, "on_each_pair's_order": {"agree": 5, "disagree": 0, "too_close_to_tell": 1}, "mean_difference": -0.0475, "mean_absolute_difference_as_percent_of_the_mean_size": 4.3, "mean_absolute_difference_in_changes_between_members_as_percent_of_their_mean_size": 21.9}}}, {"quantity": "the reaction energy, in eV"}]}